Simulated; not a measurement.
{"formula": "Ga4SbAs3", "space_group": "P-43m", "property": "point defect", "of": {"defect": "interstitial H"}, "method": {"name": "HSE06 supercell at one k-point, with the atoms relaxed from where r²SCAN+rVV10 left them after a search in PBEsol, and corrected for its size", "program": "VASP 6.6.1, with our DFT code for the band gap and the permittivities, and pydefect 0.10.1 for the correction", "known_error": "Hydrogen's levels were 0.09 eV from measured ones on average in eight semiconductors; those tests had no relaxation in the hybrid."}, "notes": ["Charges from +1 to −1 were calculated, in a supercell of 48 atoms whose images lie 10.0 Å apart. There, at one mean-value k-point, away from Γ, VASP relaxed 16 defect structures with PBEsol, and then, with r²SCAN+rVV10, the best at each charge that the defect held. A relaxation stops, often at its first step in the second functional, once it is predicted to gain under 4 meV more in the first or 8 meV in the second, and that gain is counted. One that runs out of steps may have up to 50 meV left. The size correction (after Kumagai and Oba) uses a static permittivity of 13.4, from our DFT code's perturbation theory with r²SCAN. That functional gives this crystal a direct gap of only 0.49 eV, so the permittivity is a rough one, from a coarse k-mesh that avoids the points of high symmetry.", "Only its likeliest places were calculated, so a lower one may have been missed. Only the nearest neighbours are listed, so longer bonds may be left out.", "The remaining notes are on the crystal's structure and ground state.", "With spin–orbit coupling a gap in r²SCAN+rVV10 is usually too narrow, so it needn't be nearer the real one than the gap without."], "caution": "Some of these results are doubtful; see the notes after them.", "structure": {"cell": {"a": 5.764}, "sites": [["Ga", "4e", 0.2584, 0.2584, 0.2584], ["Sb", "1a", 0, 0, 0], ["As", "3c", 0, 0.5, 0.5]], "relaxed_in": "r²SCAN+rVV10", "starting_structure": "an ordered model of a disordered alloy, made by putting other elements into a structure from the Materials Project or the Crystallography Open Database and relaxing it with the learned potential PET-OMat"}, "values": {"host_band_gap_eV": 0.84}, "ground_state": {"method": "r²SCAN+rVV10", "program": "our DFT code", "energy_above_hull_meV_per_atom": 29, "magnetic_order": "none"}, "notes_on_the_results": {"notes": ["VASP then relaxed the perfect cell and three of the defect's structures in HSE06, on the same lattice but without dispersion forces. The perfect cell's atoms moved by up to 0.01 Å, which gained 0.00 eV, and the defect's structures were given the same moves beforehand. The valence-band top is the perfect cell's highest level, moved by r²SCAN's step from its k-point to the true top. The gap of 0.84 eV is HSE06's by our DFT code on r²SCAN's structure, plus the 0.01 eV by which relaxing widened it at the cell's k-point. These values leave out spin–orbit coupling, which narrows the ground state's gap by 0.14 eV.", "With r²SCAN+rVV10, VASP also ran the states that are stable or nearly so in a larger supercell, of 96 atoms whose images lie 14.1 Å apart, but at a charge of 0, a carrier that was held in the first cell didn't stay localised there. So they all keep the first cell's energies, of which that state's is less sure than usual.", "As the Fermi level rises through the gap, the defect's charge goes from +1 to −1. (+1/−1) lies 0.73 eV above the valence-band top and 0.11 eV below the conduction-band bottom. It takes more than one electron at once (negative U), and there the charge 0 lies 0.10 eV higher by a hydrogen-like estimate.", "Counting from the valence-band top, the study from r²SCAN+rVV10's energies, in HSE06's gap of 0.83 eV on r²SCAN's structure, has (+1/−1) at 0.56 eV.", "At a charge of +1, it has 1 As at 1.55 Å. At a charge of −1, it has 2 Ga at 1.81 to 2.05 Å.", "The defect's own relaxation in HSE06 gained 0.01 eV at +1, 0.01 eV at 0 and 0.00 eV at −1.", "From H₂ gas at 1000 K and 1 bar, whatever else that would form, H⁺ costs 1.44 eV with the Fermi level at the valence-band top.", "The level (+1/−1) lies so near the conduction-band bottom that the charge −1 may not be stable.", "The remaining notes are on the crystal's structure and ground state.", "In r²SCAN+rVV10, a gap as narrow as this crystal's is often half the real one, or less."]}, "run_times": {"this_property": ["Our DFT code, r²SCAN single point, 2 runs (8 atoms): 6 s (54 k-points) and 8 s (256 k-points) on 4 vCPUs (AMD EPYC).", "Our DFT code, r²SCAN single point with band energies, 3 runs (8 atoms): from 4 s (5×5×5 k-mesh, bands at 4 k-points) to 14 s (128 k-points, bands at 48 k-points) on 4 vCPUs (AMD EPYC), summing to 25 s.", "Our DFT code, HSE06 single point with band energies (8 atoms, 5×5×5 k-mesh, bands at 1 k-point): 26 s on 16 vCPUs (AMD EPYC).", "Our DFT code, r²SCAN DFPT permittivity and Born charges with their ground state (8 atoms, 54 k-points): 3.7 min on 4 vCPUs (Intel Xeon Platinum 8259CL).", "Our DFT code, r²SCAN DFPT Γ-point phonons with their ground state (8 atoms, 54 k-points): 6.3 min on 4 vCPUs (AMD EPYC 9R45).", "pydefect, finite-size charge corrections, 20 runs: 2 to 3 s each on 4 vCPUs (AMD EPYC), summing to 46 s.", "Its runs, timed or not, include those on the perfect crystal, and the semilocal search for the defect's structures."]}}